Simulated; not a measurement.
{"formula": "Bi2Ti4O11", "space_group": "C2/c", "property": "point defect", "of": {"defect": "Pb on Bi's site"}, "method": {"name": "r²SCAN supercell at one k-point, searched from several starting structures in PBEsol, relaxed in VASP, given its energies by single points in our DFT code, corrected for its size, and set against HSE06's band edges", "program": "VASP 6.6.1 for the supercells' structures, with our DFT code for their energies, our DFT code for the band edges and the permittivity, and pydefect 0.10.1 for the correction", "known_error": "Twenty-four acceptors' levels were 0.26 eV from measured ones on average, and mostly too deep; formation energies were 0.5 eV off for Schottky and Frenkel pairs, nearly all in halides, and a like calculation of neutral oxygen vacancies was 0.8 eV off. All those tests but the oxygen vacancies' had VASP's energies for the supercells, and not our DFT code's. The cells weren't relaxed again in our DFT code, which would usually change the energies only slightly. A capture's relaxation and emission peak are more sensitive to that."}, "notes": ["Charges from +1 to −1 were calculated, in a supercell of 102 atoms whose images lie 9.3 Å apart. There, at one mean-value k-point, away from Γ, VASP relaxed nine defect structures with PBEsol, and then, with r²SCAN, the best at each charge that the defect held. A relaxation stops, often at its first step in the second functional, once it is predicted to gain under 4 meV more in the first or 8 meV in the second, and that gain is counted. One that runs out of steps may have up to 50 meV left. The size correction (after Kumagai and Oba) uses a static permittivity of 28 to 72 by axis.", "Spin–orbit coupling is left out, and could move a level in the 6p shell of Pb by half an eV or more, though hardly one in its 6s shell.", "Only the nearest neighbours are listed, so longer bonds may be left out. In such a compound of Bi and Ti, HSE06's gap may be too wide as well as too narrow, and the levels' depths err with it. The edges' error also passes into the formation energies of charged states, and of those with a shallow or localised carrier."], "values": {"host_band_gap_eV": 3.6, "stable_charges": [1, -1], "transition_levels": [{"charges": "+1/-1", "above_valence_band_eV": 0.89, "below_conduction_band_eV": 2.7}], "formation_energy_with_fermi_level_at_valence_band_top_eV": {"+1": 0.3, "0": 1.33, "-1": 2.09}, "formation_energy_with_fermi_level_in_mid_gap_eV": 0.29, "growth_for_these_energies": {"favours_the_defect": "most", "chemical_potentials_from_elements_at_0_K_eV": {"Pb": -1.63, "Bi": -1.72}, "in_equilibrium_with": ["O₂ gas at 1000 K and 1 bar", "solid Bi₄Ti₃O₁₂ from the Materials Project", "solid PbTi₃O₇ from the Materials Project"]}, "capture_of_a_carrier": {"charge_before": 0, "captures": "electron", "zero_phonon_line_eV": 2.83, "relaxation_energy_eV": 0.66, "mean_phonon_energy_meV": 58, "huang_rhys_factor": null, "classical_barrier_to_nonradiative_capture_eV": 1.8, "emission_peak_if_radiative_eV": 2.18, "emission_width_at_300_K_eV": 0.51}}, "structure": {"cell": {"a": 14.673, "b": 3.805, "c": 15, "beta": 93.01}, "sites": [["Bi", "8f", 0.1788, 0.1717, 0.3197], ["Ti", "8f", 0.0522, 0.2508, 0.6403], ["Ti", "8f", 0.1464, 0.26, 0.0171], ["O", "4e", 0, 0.7718, 0.25], ["O", "8f", 0.054, 0.2496, 0.9254], ["O", "8f", 0.0786, 0.2519, 0.1285], ["O", "8f", 0.1376, 0.2469, 0.5345], ["O", "8f", 0.1839, 0.259, 0.7228], ["O", "8f", 0.2308, 0.2335, 0.9171]], "relaxed_in": "r²SCAN", "starting_structure": "a measured one from the Crystallography Open Database"}, "ground_state": {"method": "r²SCAN", "program": "our DFT code", "energy_above_hull_meV_per_atom": 0, "magnetic_order": "none"}, "notes_on_the_results": {"notes": ["Aligned by the mean electrostatic potential, HSE06's valence-band top lies 0.57 eV below r²SCAN's, and its conduction-band bottom 0.48 eV above r²SCAN's, whose gap is 2.54 eV with the supercell's settings. These values leave out spin–orbit coupling, which hardly changes the ground state's gap. Unless it is said below, a deep level stays put while those edges move, so its depth changes by that edge's shift.", "The formation energies and levels are from single points in our DFT code with r²SCAN, at the same k-point, on the structures that VASP relaxed: the perfect cell's and the defect's at charges of +1, 0 and −1, and also as the trapped hole distorts it. The elements' energies are our DFT code's too, as the chemical potentials are. The structures, the spins, the orbitals that decide which states count and the relaxation that follows a capture are VASP's. So are r²SCAN's own gap and band edges above.", "The level (+1/−1) takes more than one electron at once (negative U), and there the charge 0 lies 0.13 eV higher.", "At a charge of −1, it has 5 O at 2.41 to 2.80 Å, where Bi had 5 O at 2.16 to 2.78 Å. At a charge of +1, it has 5 O at 2.13 to 2.30 Å, where Bi had 4 O at 2.16 to 2.61 Å, and lies 0.4 Å off the site.", "At a charge of 0 the defect can capture an electron from the conduction-band bottom, which frees 2.83 eV. The atoms then move, by 3.9 amu^½ Å in mass-weighted distance, and give 0.66 eV to phonons, so the emission peaks at 2.18 eV. Of that relaxation, 0.23 eV is the correction for the cell's size, mostly for the ions' polarisation beyond it. The motion and its forces are only those within the cell. By the forces that set off that motion, the phonons' mean energy is 58 meV, and so the Huang–Rhys factor is 11. That makes the band 0.46 eV wide at half its height in the cold, and 0.51 eV at 300 K. The two states' parabolas cross 1.8 eV up, which is the classical barrier to capture without light. Any error in HSE06's gap passes into these energies. This capture is at the level (0/−1), 0.76 eV above the valence-band top and 2.83 eV below the conduction-band bottom. That isn't among the levels above, since the state at a charge of 0 misses being stable by 0.13 eV where it comes nearest. In that state, with one unpaired electron and 66% of the atoms' spin on one Pb and four O, it has 5 O at 2.26 to 2.57 Å, where Bi had 4 O at 2.16 to 2.61 Å. Stiff modes rule the phonons' mean energy, and far softer ones the atoms' motion, so that Huang–Rhys factor can't be trusted. In our tests in GaN, this method's emission peaks were 0.15 to 0.9 eV too low.", "O₂ is taken as no richer than at 1000 K and 1 bar, and all else is at 0 K. With the Fermi level less than 1.51 eV below the conduction-band bottom its energy is below zero, so it would form until it had pushed the Fermi level back.", "The remaining notes are on the crystal's structure and ground state.", "Without spin–orbit coupling, a wide gap in r²SCAN of an oxide of Bi is typically within about 10% of the measured edge of absorption."]}, "run_times": {"this_property": ["Our DFT code, r²SCAN single point (34 atoms, 24 k-points): 19 s on 4 vCPUs (AMD EPYC).", "Our DFT code, HSE06 single point with band energies (34 atoms, 24 k-points, bands at 3 k-points): 5.1 min on 16 vCPUs (AMD EPYC).", "Our DFT code, r²SCAN single point with band energies (34 atoms, 54 k-points, bands at 4 k-points): 12 s on 16 vCPUs (AMD EPYC).", "Our DFT code, r²SCAN DFPT Γ-point phonons, permittivity and Born charges with their ground state (34 atoms, 48 k-points, further k-points of its own for the field's response): 2.9 min on 16 vCPUs (AMD EPYC).", "Our DFT code, r²SCAN DFPT Γ-point phonons with their ground state (34 atoms, 150 k-points): 6.1 min on 16 vCPUs (AMD EPYC).", "pydefect, finite-size charge corrections, 19 runs: 2 to 7 s each on 4 vCPUs, summing to 62 s.", "Our DFT code, r²SCAN single point, 5 runs (102 atoms, 1 k-point): from 41 s (charged cell) to 91 s (spin-polarised) on 4 vCPUs (Intel Xeon), summing to 5.8 min.", "Our DFT code, r²SCAN single point with band energies (34 atoms, 54 k-points, bands at 13 k-points): 73 s on 4 vCPUs (Intel Xeon).", "Its runs, timed or not, include those on the perfect crystal, and any on an element, but not those behind its hull of competing phases."]}}